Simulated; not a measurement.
{"material": "amorphous SiO₂/largely crystalline HfO₂ with an oxide layer of 50% Al and 50% Po", "family": "dipole layers between amorphous silica and largely crystalline hafnia", "design": {"dopant": "Al", "codopant": "Po", "share": 50}, "added_cations_1e14_per_cm2": {"Al": 3.63, "Po": 3.63}, "method": "Learned potentials made this structure. NEP89 quenched the two films, and PET-MAD relaxed them, and then, with every mass set to 25 u, melted the middle of the stack at 5000 K, held it at 3200 K for 4.5 ps, cooled it to 1400 K in 9 ps and then to 100 K, and relaxed it. r²SCAN at 500 eV (PAW, Γ point, dipole correction) then relaxed it for up to 12 steps, towards 0.12 eV/Å. Atoms tagged 0 stayed where the potentials put them, and those tagged 2 moved as one body. The undoped stacks' and crystalline oxides' values were calculated beforehand in the DFT code, with the same PAW files. A threshold shift is the vacuum step of a blank, which is the same stack with a layer of HfO₂, less this stack's.", "check_against_measurements": "This method missed its check: for six elements, differences between mean shifts were 0.32 V off, where 0.25 was allowed and predicting no change gives 0.44. That supports a large change's direction, and not its size. The other quantities are unchecked. Measured with Al alone, in other stacks: +40 mV for each 10¹⁴/cm² (Suarez-Segovia et al., IEEE Electron Device Letters), and +0.12 V for 0.56 nm of its oxide (Zheng et al., IEEE Transactions on Electron Devices, 2022). No measured shift was compared for Po.", "limits": "There is no silicon channel, gate metal or fixed charge, and the layer was put at the interface by hand. The potentials have no explicit long-range electrostatics. PET-MAD's energies favour large dipoles more than r²SCAN's do, so it probably exaggerates differences between layers. The slab's free faces can set its gap. The melt's height is fixed by an assumed volume for each oxide, which the added thickness mostly repeats.", "note": "This is one small glass. Its step scatters from glass to glass by 0.6 to 1.2 V, depending on the layer, so only the mean of many is a prediction. A state's shares are as the DFT code divides it among the atoms, and another division would give other shares.", "zero_of_the_shifts": "The blank only adds HfO₂ to HfO₂, which should shift nothing, yet its vacuum step lies 0.26 ± 0.05 V from that of the stack with no layer, for an unknown cause. So the zero of these shifts is unsure by about that much, and those from the blank were mostly more negative than the measured ones.", "threshold_shift_of_all_cells_V": {"mean": -0.625, "standard_error": 0.078, "cells": 123, "mean_from_the_stack_with_no_layer": -0.358}, "r2SCAN": {"vacuum_step_hafnia_less_silica_eV": -1.134, "slab_gap_eV": 2.943, "highest_filled_state_shares": {"O": 0.95, "Si": 0.0, "Hf": 0.05, "Po": 0.0, "Al": 0.0}, "lowest_empty_state_shares": {"O": 0.45, "Si": 0.0, "Hf": 0.03, "Po": 0.5, "Al": 0.01}, "threshold_shift_V": -0.51, "largest_force_left_eV_per_angstrom": 0.239, "dopants": {"Al": {"effective_coordination_number": 4.11, "oxygen_bond_angstrom": 1.78, "share_of_its_oxygens_on_Si": 0.24, "share_of_its_oxygens_on_Hf": 0.71}, "Po": {"effective_coordination_number": 3.3, "oxygen_bond_angstrom": 2.047, "share_of_its_oxygens_on_Si": 0.31, "share_of_its_oxygens_on_Hf": 0.46}}, "Si_O_Si_bridges": 42, "oxygens_on_one_Si": 12, "O_O_bonds": 0}, "structure_from_the_learned_potentials": {"cell_angstrom": [10.5, 10.5, 29.0], "elements": "O Si Si O O Si Si O O Si O O Si O O O O O Si O O O O O O O O O Si O O Si O O O Si Si O O O Si O O O Si O O Si O O Si Si Si O Si O O O O Si O O Si Si Si O Si Si O O O O O O Hf O Hf Hf O O O O Hf Hf O Hf O O O O O O Hf Hf O O Hf Hf O O Hf O O Hf Hf O O O O Hf Hf O O Hf O O Hf O O O O O Hf O O Hf O Hf O Hf O O O O Hf O O O Hf O O O O Hf Po Al O O Al O O O O Po Al O O O O O Po Al O O O Po", "tags": "0111010000010110100011110101010100000000111101111010001110010101110110011122112221212211122212112211221222211112112111221212121112222212112211211111111111111111111111", "positions_angstrom": [[0.079, 10.281, 7.699], [5.912, 3.986, 13.503], [7.709, 5.126, 11.358], [0.989, 3.744, 9.878], [1.404, 2.57, 7.495], [6.983, 3.35, 9.182], [5.028, 10.358, 7.063], [2.867, 2.865, 5.385], [10.083, 4.404, 7.719], [9.795, 4.608, 6.107], [2.537, 8.238, 8.467], [8.238, 2.636, 9.906], [1.362, 2.436, 5.874], [7.962, 8.209, 15.37], [4.745, 3.32, 12.574], [9.0, 10.304, 5.54], [9.256, 5.263, 11.917], [5.268, 10.115, 8.642], [1.043, 3.939, 8.295], [8.203, 4.44, 5.756], [8.12, 9.327, 9.076], [6.851, 6.458, 11.564], [8.56, 1.568, 12.448], [0.382, 8.9, 10.088], [4.459, 1.349, 6.76], [2.366, 10.012, 11.326], [0.972, 0.906, 5.483], [5.937, 8.662, 10.668], [0.024, 10.211, 6.062], [2.502, 4.91, 11.792], [4.045, 9.175, 6.53], [4.696, 2.418, 11.198], [6.815, 3.069, 7.539], [0.403, 8.743, 5.54], [2.076, 5.134, 7.9], [9.358, 0.05, 8.751], [3.682, 5.298, 8.122], [0.218, 3.483, 5.347], [10.279, 6.094, 5.658], [7.656, 1.917, 5.42], [5.741, 7.576, 11.844], [0.139, 10.439, 12.588], [7.103, 4.018, 12.405], [4.808, 0.873, 11.766], [0.621, 7.326, 6.28], [4.02, 5.424, 9.691], [3.18, 2.614, 10.658], [6.605, 9.739, 9.653], [6.771, 0.336, 15.034], [2.228, 7.192, 6.07], [0.873, 9.404, 11.594], [4.264, 2.882, 6.231], [7.805, 0.562, 6.285], [8.265, 0.832, 7.83], [8.365, 1.362, 10.874], [5.653, 2.798, 9.958], [7.346, 4.842, 9.763], [6.435, 10.212, 6.281], [4.238, 3.925, 7.488], [3.123, 6.102, 10.871], [4.31, 6.599, 7.369], [1.764, 6.721, 10.224], [3.308, 7.849, 7.079], [1.927, 3.505, 11.176], [1.156, 7.797, 9.159], [9.708, 0.713, 10.16], [7.058, 3.302, 5.968], [9.539, 5.211, 13.58], [4.166, 7.029, 11.733], [5.545, 3.432, 5.352], [0.199, 7.421, 7.865], [7.046, 0.468, 10.632], [1.58, 0.33, 17.056], [6.339, 1.585, 17.449], [4.069, 3.742, 22.127], [0.187, 3.745, 23.602], [5.629, 8.918, 19.474], [3.107, 7.103, 18.154], [5.484, 5.497, 21.645], [2.954, 5.492, 21.839], [2.629, 0.241, 23.65], [1.749, 8.504, 18.79], [6.732, 1.991, 23.228], [2.662, 2.106, 16.349], [8.206, 5.493, 21.84], [6.733, 8.991, 23.228], [1.129, 2.668, 12.273], [4.293, 0.163, 20.007], [4.18, 8.895, 18.057], [7.878, 7.241, 23.652], [5.438, 3.745, 23.6], [5.482, 1.995, 21.642], [4.593, 5.367, 15.992], [1.484, 8.99, 23.229], [1.409, 5.993, 18.003], [4.434, 5.451, 17.998], [1.483, 5.491, 23.23], [4.07, 7.242, 22.129], [6.742, 7.053, 19.11], [1.337, 1.396, 14.844], [1.483, 1.991, 23.228], [0.187, 0.245, 23.601], [9.522, 0.37, 15.097], [9.32, 3.742, 22.128], [9.319, 7.244, 22.128], [0.187, 7.247, 23.604], [0.232, 1.996, 21.644], [9.372, 0.301, 19.858], [9.274, 9.168, 17.789], [7.842, 7.559, 17.453], [5.605, 5.355, 19.602], [2.956, 8.991, 21.84], [4.277, 7.183, 19.966], [10.304, 1.873, 13.472], [7.879, 0.241, 23.65], [4.439, 3.679, 20.033], [7.968, 0.345, 18.167], [6.823, 3.825, 19.057], [2.628, 7.239, 23.652], [2.955, 1.994, 21.839], [0.366, 5.956, 14.223], [8.205, 8.993, 21.84], [2.798, 10.344, 18.597], [2.629, 3.741, 23.653], [3.684, 1.703, 18.092], [9.319, 0.243, 22.127], [0.871, 8.0, 12.427], [5.335, 1.962, 19.332], [6.718, 0.317, 19.683], [4.068, 0.243, 22.127], [5.437, 0.246, 23.6], [0.234, 5.497, 21.645], [8.205, 1.993, 21.838], [5.436, 7.245, 23.603], [10.444, 8.971, 19.516], [0.234, 8.995, 21.644], [0.915, 8.686, 15.304], [3.065, 4.023, 15.928], [6.734, 5.491, 23.229], [5.484, 8.995, 21.645], [6.765, 9.174, 17.746], [9.552, 3.63, 20.01], [7.879, 3.741, 23.652], [0.109, 1.99, 19.453], [8.059, 9.766, 14.034], [0.668, 10.369, 15.623], [9.094, 5.132, 17.577], [6.193, 8.049, 13.364], [8.505, 3.781, 18.602], [4.156, 1.32, 15.384], [1.085, 3.02, 17.846], [3.374, 9.203, 13.834], [1.389, 0.45, 19.801], [1.946, 7.503, 14.065], [5.848, 1.641, 15.716], [6.09, 3.22, 14.931], [8.219, 5.822, 14.227], [9.743, 3.666, 14.111], [6.423, 6.486, 16.31], [9.418, 7.44, 19.965], [0.516, 4.754, 16.759], [6.868, 6.823, 14.569], [5.481, 5.494, 14.066], [3.412, 6.902, 16.129], [9.01, 2.13, 18.041], [3.15, 0.48, 12.972]]}, "structure_after_r2SCAN": {"cell_angstrom": [10.5, 10.5, 29.0], "elements": "O Si Si O O Si Si O O Si O O Si O O O O O Si O O O O O O O O O Si O O Si O O O Si Si O O O Si O O O Si O O Si O O Si Si Si O Si O O O O Si O O Si Si Si O Si Si O O O O O O Hf O Hf Hf O O O O Hf Hf O Hf O O O O O O Hf Hf O O Hf Hf O O Hf O O Hf Hf O O O O Hf Hf O O Hf O O Hf O O O O O Hf O O Hf O Hf O Hf O O O O Hf O O O Hf O O O O Hf Po Al O O Al O O O O Po Al O O O O O Po Al O O O Po", "tags": "0111010000010110100011110101010100000000111101111010001110010101110110011122112221212211122212112211221222211112112111221212121112222212112211211111111111111111111111", "positions_angstrom": [[0.079, 10.281, 7.699], [5.766, 4.01, 13.398], [7.534, 5.199, 11.275], [0.914, 3.796, 9.872], [1.404, 2.57, 7.495], [6.879, 3.398, 9.157], [5.028, 10.358, 7.063], [2.867, 2.865, 5.385], [10.083, 4.404, 7.719], [9.795, 4.608, 6.107], [2.537, 8.238, 8.467], [8.163, 2.757, 9.892], [1.362, 2.436, 5.874], [7.701, 8.215, 15.386], [4.587, 3.406, 12.461], [9.0, 10.304, 5.54], [9.077, 5.363, 11.83], [5.268, 10.115, 8.642], [1.043, 3.939, 8.295], [8.203, 4.44, 5.756], [8.107, 9.34, 9.117], [6.67, 6.509, 11.544], [8.385, 1.61, 12.37], [0.29, 9.006, 9.946], [4.459, 1.349, 6.76], [2.319, 9.949, 11.2], [0.972, 0.906, 5.483], [5.895, 8.747, 10.712], [0.024, 10.211, 6.062], [2.425, 4.966, 11.77], [4.045, 9.175, 6.53], [4.584, 2.427, 11.149], [6.815, 3.069, 7.539], [0.403, 8.743, 5.54], [2.076, 5.134, 7.9], [9.358, 0.05, 8.751], [3.682, 5.298, 8.122], [0.218, 3.483, 5.347], [10.279, 6.094, 5.658], [7.656, 1.917, 5.42], [5.592, 7.645, 11.843], [0.177, 10.658, 12.415], [6.958, 4.067, 12.301], [4.695, 0.922, 11.801], [0.621, 7.326, 6.28], [3.956, 5.462, 9.701], [3.05, 2.606, 10.629], [6.579, 9.761, 9.647], [6.688, 0.4, 15.596], [2.228, 7.192, 6.07], [0.763, 9.505, 11.459], [4.264, 2.882, 6.231], [7.805, 0.562, 6.285], [8.265, 0.832, 7.83], [8.263, 1.44, 10.794], [5.548, 2.812, 9.91], [7.161, 4.922, 9.688], [6.435, 10.212, 6.281], [4.238, 3.925, 7.488], [3.034, 6.156, 10.847], [4.31, 6.599, 7.369], [1.669, 6.802, 10.248], [3.308, 7.849, 7.079], [1.845, 3.561, 11.165], [1.126, 7.854, 9.131], [9.634, 0.816, 10.121], [7.058, 3.302, 5.968], [9.323, 5.291, 13.484], [4.02, 7.13, 11.707], [5.545, 3.432, 5.352], [0.199, 7.421, 7.865], [6.95, 0.56, 10.537], [1.122, 0.497, 16.857], [5.718, 1.855, 17.379], [3.319, 3.857, 21.911], [-0.563, 3.859, 23.386], [4.993, 9.038, 19.29], [2.485, 7.258, 17.909], [4.734, 5.612, 21.428], [2.205, 5.606, 21.623], [1.879, 0.355, 23.434], [1.116, 8.641, 18.575], [5.983, 2.106, 23.012], [2.314, 2.239, 16.128], [7.456, 5.607, 21.624], [5.984, 9.105, 23.012], [1.004, 2.805, 12.271], [3.614, 0.287, 19.841], [3.576, 9.043, 17.838], [7.128, 7.355, 23.435], [4.688, 3.86, 23.383], [4.732, 2.109, 21.426], [4.18, 5.563, 15.829], [0.734, 9.104, 23.013], [0.815, 6.127, 17.669], [3.804, 5.613, 17.783], [0.733, 5.605, 23.014], [3.32, 7.357, 21.913], [6.069, 7.151, 19.095], [1.12, 1.405, 14.636], [0.733, 2.106, 23.012], [-0.562, 0.359, 23.385], [9.286, 0.412, 14.848], [8.571, 3.856, 21.912], [8.57, 7.358, 21.912], [-0.563, 7.361, 23.388], [-0.517, 2.11, 21.428], [8.667, 0.463, 19.659], [8.772, 9.442, 17.554], [7.48, 7.616, 17.642], [4.909, 5.482, 19.421], [2.206, 9.106, 21.624], [3.534, 7.296, 19.748], [10.096, 1.96, 13.353], [7.129, 0.355, 23.434], [3.718, 3.812, 19.825], [7.289, 0.481, 17.913], [6.16, 3.974, 18.926], [1.878, 7.353, 23.436], [2.205, 2.108, 21.622], [0.133, 6.047, 14.124], [7.455, 9.107, 21.623], [2.186, 10.462, 18.433], [1.879, 3.856, 23.437], [3.104, 1.813, 17.927], [8.569, 0.357, 21.91], [0.534, 8.149, 12.326], [4.689, 2.108, 19.196], [6.032, 0.436, 19.467], [3.319, 0.357, 21.911], [4.687, 0.361, 23.384], [-0.516, 5.611, 21.429], [7.456, 2.108, 21.622], [4.687, 7.36, 23.387], [9.83, 9.215, 19.269], [-0.516, 9.11, 21.428], [0.624, 8.715, 15.19], [2.799, 4.099, 15.673], [5.984, 5.605, 23.013], [4.734, 9.11, 21.429], [6.264, 9.183, 17.707], [8.863, 3.746, 19.807], [7.129, 3.855, 23.436], [-0.566, 2.125, 19.24], [7.652, 9.831, 14.215], [0.386, 10.41, 15.414], [8.477, 5.254, 17.44], [5.965, 8.068, 13.39], [7.817, 3.889, 18.406], [3.842, 1.406, 15.198], [0.5, 3.153, 17.631], [3.069, 9.332, 13.792], [0.673, 0.539, 19.561], [1.657, 7.604, 13.915], [5.492, 1.746, 15.632], [6.035, 3.102, 14.697], [8.013, 5.873, 14.181], [9.534, 3.753, 14.033], [6.044, 6.507, 16.286], [8.656, 7.626, 19.425], [-0.163, 4.82, 16.586], [6.642, 6.821, 14.604], [5.3, 5.478, 14.012], [2.954, 7.063, 15.88], [8.387, 2.28, 17.806], [2.904, 0.549, 12.822]]}, "run_times": ["melt and quench of 2 cells with the learned potential PET-MAD, 64 runs (166 atoms): 2,505 to 5,119 s each on 4 vCPUs (AMD EPYC, Intel Xeon).", "r²SCAN relaxation, 127 runs (166 atoms): 404 to 3,787 s each on 16 vCPUs (AMD EPYC, Intel Xeon).", "HSE06 single point, 4 runs (166 atoms): 652 to 1,815 s each on 16 vCPUs (AMD EPYC, Intel Xeon)."]}